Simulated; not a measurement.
{"formula": "Pb2Nb2O3(SeO3)4", "space_group": "C2/c", "property": "the band gap as a Kohn–Sham gap plus an explicit derivative discontinuity", "method": {"name": "the GLLB-SC potential, starting from the crystal as relaxed in r²SCAN", "program": "GPAW 26.7.0", "run_in": "GLLB-SC", "in_general": "Kuisma and colleagues' potential (2010) models exact exchange, and jumps when an electron is added. It runs self-consistently on the ground state's structure, in any antiferromagnetic order, without spin–orbit coupling. Against measured gaps (Tran and Blaha's list, 2017), at measured cells, ours err by 0.35 eV without bias for 29 common s–p semiconductors. They average 0.8 eV too high for 19 wide-gap insulators, and 0.9 too low for four copper(I) compounds. GPAW gives the levels and the discontinuity, and our own scripts find the band edges. Any check in JDFTx uses pseudopotentials from an atomic solver of our own, since it can't read GPAW's files."}, "values": {"band_gap_in_GLLB-SC_in_eV": 4.36, "excess_of_the_least_direct_gap_over_the_band_gap_in_GLLB-SC_in_eV": 0.02}, "structure": {"cell": {"a": 26.686, "b": 7.062, "c": 7.706, "beta": 94.37}, "sites": [["Pb", "8f", 0.2033, 0.1111, 0.3125], ["Nb", "8f", 0.071, 0.492, 0.2385], ["Se", "8f", 0.0797, 0.0754, 0.5147], ["Se", "8f", 0.1888, 0.3911, 0.9384], ["O", "4e", 0, 0.4974, 0.25], ["O", "8f", 0.0747, 0.2286, 0.6891], ["O", "8f", 0.0754, 0.2236, 0.3363], ["O", "8f", 0.0753, 0.4259, 0.0149], ["O", "8f", 0.1407, 0.0221, 0.5307], ["O", "8f", 0.1485, 0.4957, 0.2866], ["O", "8f", 0.217, 0.2343, 0.813], ["O", "8f", 0.2339, 0.4373, 0.4515]], "relaxed_in": "r²SCAN", "starting_structure": "a measured one from the Crystallography Open Database"}, "notes_on_the_results": {"notes": ["Band gap in GLLB-SC, by GPAW, on the structure that r²SCAN gave: 4.36 eV, indirect, from a point near k = (0.33, 0.39, −0.17) to a point near k = (0.33, 0, −0.11). The least direct gap is 4.38 eV, at a point near k = (0.2, 0.36, −0.14). Here k is in the reciprocal axes of the conventional cell.", "The Kohn–Sham levels lie 3.39 eV apart, and the derivative discontinuity raises the empty ones by 0.96 eV.", "Band gap in r²SCAN itself, by our DFT code in the ground state: 3.05 eV, indirect, from a point near k = (0.47, 0.42, −0.15) to a point near k = (0, 0.25, 0)."]}, "run_times": {"this_calculation": ["GPAW, GLLB-SC ground state and band-edge search (46 atoms, 15 k-points): 2.7 h on 16 vCPUs (AMD EPYC)."]}}